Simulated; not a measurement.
{"material": "amorphous MgO on AlGaAs₂", "family": "amorphous insulators on silicon, germanium and other cubic channels", "design": {"channel": "AlGaAs2", "host": "Mg", "guest": null, "share": 0.1, "nitrogen": 0}, "what": "one periodic stack of amorphous MgO and AlGaAs₂(001), with two interfaces", "formula": "Al24Ga24Mg83As40O95", "method": "A stack is periodic, with two abrupt interfaces on AlGaAs₂(001), and has no native oxide, interlayer, hydrogen or fixed charge. Both of the channel's faces end in Al and Ga. The insulator has just enough extra anions to take the electrons of the faces' cut bonds. The channel is an unstrained, ordered cell of eight atoms, and not a random alloy. The insulator was melted and quenched between the faces by the learned potential PET-MAD, with every mass set to 25 u, under restraints that keep the channel whole, its back bonds free of anions, the anions apart and the film unpolarised. Then r²SCAN relaxed it for up to about eight steps at one k-point, with the channel's inner planes held, and lined up the two sides by the potentials at their atoms. The insulator's edges are medians over 6 cells of the glass alone, which PET-MAD quenched and r²SCAN relaxed. They are from PBE0 with 1/ε∞ of exact exchange, in one snapshot of PET-MAD's zero-point and 300 K vibrations. The channel's edges are HSE06's at r²SCAN's lattice, with the valence edge raised as spin–orbit coupling raises r²SCAN's. The code is our DFT code, but for the channel's lattice and spin–orbit shift and the glass's ε∞, which are VASP's.", "check_against_measurements": {"summary": "This method failed its check, against internal photoemission from one group on 12 channels and photoemission from seven groups on silicon. Between channels, a change in the insulator's conduction edge over the channel's valence edge was 0.68 eV off (root mean square), where 0.5 was allowed and predicting no change gives 0.70. A change of insulator was 0.69 eV off for electrons, against 0.64, and 0.87 for holes, against 0.92. Without silica, both were about twice as far off as predicting no change. Against internal photoemission, the conduction edges of insulators other than silica lay 0.5 eV too low on silicon, on average, and 0.5 eV too high on germanium. Barriers for holes were 0.7 eV too high on average, and Al₂O₃'s and HfO₂'s on silicon 0.9 to 2.3 eV too high. Nine of the alloy channels weren't compared, SiGe among them. The channel's gap, which the barrier for electrons subtracts, is unchecked, as are the density, the permittivity and the bonds.", "properties": {}}, "caveats": ["The potential feels no long-range field, and it sets where the ions near the interface end up, and so the interface's dipole. Melting eight pairs again in r²SCAN moved their mean barriers by up to 0.7 eV, and the standard errors leave that out.", "A stack has a gap if r²SCAN gives it over 0.3 eV at its one k-point. The others are averaged in, and the mean is unsound if they are the majority.", "By our own rule, a cell is partly crystallised if its cations' strongest Bragg peak is over half a perfect crystal's. Glassy ones have 0.15 to 0.4 of it, and some lie between.", "The hybrid's gaps of these glasses can miss those of real films by about 2 eV either way. Silica's is 9.9 eV against a measured 8.9 (Afanas'ev and Stesmans, 2000)."], "this_stack": {"electron_barrier_ev": 0.571, "hole_barrier_ev": 3.354, "r2scan_gap_at_one_k_point_ev": 1.96}, "mean_of_all_stacks": {"electron_barrier_ev": 0.803, "hole_barrier_ev": 3.122, "percent_with_a_gap": 100.0}, "partly_crystallised": false, "strongest_bragg_peak_of_the_cations": 0.145, "mean_atom_of_the_channel_faces": {"bonds_to_insulator_anions": 2.0, "bonds_to_insulator_cations": 0.5, "bonds_along_the_face": 0.0, "share_with_under_four_bonds": 0.0}, "largest_force_left_ev_angstrom": 0.071, "quench_ps": 13.8, "structure_from_learned_potential": {"lattice_angstrom": [[11.347, 0.0, 0.0], [0.0, 11.347, 0.0], [0.0, 0.0, 32.924]], "sites_fractional": [["Al", 0.0283, 0.0429, 0.4351], ["Ga", 0.1965, 0.2734, 0.4382], ["Al", 0.9748, 0.5008, 0.4331], ["Ga", 0.2616, 0.7833, 0.4354], ["Al", 0.4701, 0.9919, 0.4341], ["Ga", 0.7839, 0.2788, 0.4201], ["Al", 0.5421, 0.5323, 0.4298], ["Ga", 0.7328, 0.7444, 0.4316], ["As", 0.1159, 0.3978, 0.3876], ["As", 0.3623, 0.1426, 0.3932], ["As", 0.1231, 0.8874, 0.3921], ["As", 0.3754, 0.6306, 0.393], ["As", 0.6299, 0.3846, 0.3835], ["As", 0.8891, 0.1271, 0.3849], ["As", 0.6232, 0.8901, 0.3911], ["As", 0.8695, 0.6339, 0.3876], ["Al", 0.0063, 0.257, 0.3433], ["Ga", 0.2531, 0.0072, 0.3466], ["Al", 0.0023, 0.7554, 0.3464], ["Ga", 0.2587, 0.5078, 0.3458], ["Al", 0.4971, 0.2495, 0.346], ["Ga", 0.7521, 0.0014, 0.345], ["Al", 0.5014, 0.7547, 0.3472], ["Ga", 0.7561, 0.507, 0.3421], ["As", 0.1246, 0.125, 0.3016], ["As", 0.3754, 0.375, 0.3016], ["As", 0.1246, 0.625, 0.3016], ["As", 0.3754, 0.875, 0.3016], ["As", 0.6246, 0.125, 0.3016], ["As", 0.8754, 0.375, 0.3016], ["As", 0.6246, 0.625, 0.3016], ["As", 0.8754, 0.875, 0.3016], ["Al", 0.0, 0.0, 0.2585], ["Ga", 0.25, 0.25, 0.2585], ["Al", 0.0, 0.5, 0.2585], ["Ga", 0.25, 0.75, 0.2585], ["Al", 0.5, 0.0, 0.2585], ["Ga", 0.75, 0.25, 0.2585], ["Al", 0.5, 0.5, 0.2585], ["Ga", 0.75, 0.75, 0.2585], ["As", 0.1246, 0.375, 0.2154], ["As", 0.3754, 0.125, 0.2154], ["As", 0.1246, 0.875, 0.2154], ["As", 0.3754, 0.625, 0.2154], ["As", 0.6246, 0.375, 0.2154], ["As", 0.8754, 0.125, 0.2154], ["As", 0.6246, 0.875, 0.2154], ["As", 0.8754, 0.625, 0.2154], ["Al", 0.0, 0.25, 0.1723], ["Ga", 0.25, 0.0, 0.1723], ["Al", 0.0, 0.75, 0.1723], ["Ga", 0.25, 0.5, 0.1723], ["Al", 0.5, 0.25, 0.1723], ["Ga", 0.75, 0.0, 0.1723], ["Al", 0.5, 0.75, 0.1723], ["Ga", 0.75, 0.5, 0.1723], ["As", 0.1246, 0.125, 0.1292], ["As", 0.3754, 0.375, 0.1292], ["As", 0.1246, 0.625, 0.1292], ["As", 0.3754, 0.875, 0.1292], ["As", 0.6246, 0.125, 0.1292], ["As", 0.8754, 0.375, 0.1292], ["As", 0.6246, 0.625, 0.1292], ["As", 0.8754, 0.875, 0.1292], ["Al", 0.0014, 0.0038, 0.0834], ["Ga", 0.2538, 0.2468, 0.0872], ["Al", 0.9992, 0.5002, 0.0855], ["Ga", 0.2461, 0.7553, 0.0863], ["Al", 0.5126, 0.9924, 0.0853], ["Ga", 0.7531, 0.2454, 0.0824], ["Al", 0.5038, 0.4971, 0.0838], ["Ga", 0.7516, 0.7444, 0.0842], ["As", 0.1245, 0.3737, 0.0401], ["As", 0.3934, 0.1313, 0.0486], ["As", 0.1364, 0.8888, 0.0414], ["As", 0.3635, 0.6224, 0.044], ["As", 0.6375, 0.3802, 0.0387], ["As", 0.8813, 0.1214, 0.0341], ["As", 0.6304, 0.8606, 0.0363], ["As", 0.8805, 0.6233, 0.0404], ["Al", 0.9856, 0.2803, 0.9914], ["Ga", 0.2943, 0.0009, 0.0017], ["Al", 0.013, 0.7546, 0.0016], ["Ga", 0.2096, 0.5386, 0.9982], ["Al", 0.4995, 0.2589, 0.9995], ["Ga", 0.7942, 0.9465, 0.9933], ["Al", 0.4635, 0.7556, 0.9983], ["Ga", 0.7789, 0.4846, 0.9919], ["Mg", 0.8154, 0.0983, 0.4983], ["O", 0.8805, 0.881, 0.8687], ["O", 0.2579, 0.9091, 0.751], ["O", 0.431, 0.5933, 0.5289], ["Mg", 0.2459, 0.2936, 0.9692], ["O", 0.7343, 0.6881, 0.8743], ["O", 0.7319, 0.2279, 0.4721], ["O", 0.0608, 0.945, 0.5472], ["Mg", 0.3997, 0.8164, 0.9229], ["O", 0.1353, 0.8224, 0.8283], ["Mg", 0.045, 0.1768, 0.7289], ["O", 0.6308, 0.1302, 0.6587], ["Mg", 0.3915, 0.4305, 0.506], ["O", 0.9919, 0.4744, 0.7004], ["O", 0.8498, 0.1559, 0.6217], ["O", 0.8737, 0.184, 0.7153], ["Mg", 0.5066, 0.664, 0.76], ["Mg", 0.6096, 0.5702, 0.5152], ["Mg", 0.3137, 0.1424, 0.5809], ["O", 0.8885, 0.3805, 0.4459], ["O", 0.9454, 0.0047, 0.4763], ["Mg", 0.7926, 0.0744, 0.6744], ["Mg", 0.7252, 0.8139, 0.723], ["Mg", 0.5087, 0.2832, 0.5743], ["O", 0.8201, 0.399, 0.7616], ["O", 0.9216, 0.8462, 0.9724], ["O", 0.8834, 0.8699, 0.6092], ["Mg", 0.1371, 0.9569, 0.792], ["Mg", 0.5257, 0.9579, 0.8669], ["O", 0.2675, 0.7439, 0.895], ["Mg", 0.2224, 0.8921, 0.5348], ["Mg", 0.5986, 0.6521, 0.913], ["Mg", 0.337, 0.0556, 0.7629], ["Mg", 0.9822, 0.7568, 0.8459], ["Mg", 0.5452, 0.7679, 0.5898], ["O", 0.8093, 0.1283, 0.8111], ["Mg", 0.023, 0.5049, 0.8489], ["O", 0.2314, 0.7539, 0.4922], ["Mg", 0.9526, 0.2571, 0.587], ["Mg", 0.1115, 0.2457, 0.8147], ["Mg", 0.1638, 0.136, 0.9172], ["O", 0.5923, 0.2823, 0.7439], ["Mg", 0.8707, 0.3511, 0.704], ["O", 0.4805, 0.8676, 0.6363], ["Mg", 0.7671, 0.4752, 0.5838], ["Mg", 0.8244, 0.7186, 0.5916], ["Mg", 0.7095, 0.1974, 0.854], ["Mg", 0.6973, 0.512, 0.7326], ["O", 0.065, 0.7526, 0.7213], ["O", 0.7375, 0.6051, 0.6246], ["Mg", 0.8497, 0.5968, 0.9036], ["O", 0.8364, 0.9176, 0.6943], ["O", 0.9288, 0.4227, 0.5976], ["Mg", 0.3151, 0.1708, 0.6788], ["O", 0.5267, 0.4366, 0.4699], ["O", 0.7654, 0.4876, 0.5235], ["O", 0.0739, 0.2529, 0.9482], ["Mg", 0.0525, 0.8219, 0.5917], ["Mg", 0.4249, 0.1313, 0.923], ["O", 0.8292, 0.8381, 0.7796], ["Mg", 0.415, 0.7484, 0.4999], ["O", 0.215, 0.1095, 0.8056], ["Mg", 0.4799, 0.0188, 0.5323], ["O", 0.6915, 0.0495, 0.7429], ["Mg", 0.112, 0.6383, 0.5182], ["Mg", 0.1557, 0.6371, 0.9205], ["Mg", 0.774, 0.4649, 0.8154], ["O", 0.5594, 0.8285, 0.9047], ["O", 0.4203, 0.0602, 0.7092], ["O", 0.5734, 0.1159, 0.8824], ["O", 0.1038, 0.9202, 0.6494], ["O", 0.036, 0.0152, 0.7484], ["O", 0.5221, 0.5505, 0.7108], ["O", 0.1443, 0.2011, 0.6816], ["O", 0.2401, 0.4856, 0.9389], ["O", 0.9649, 0.7134, 0.5471], ["O", 0.4615, 0.2762, 0.5189], ["O", 0.7971, 0.6545, 0.7172], ["O", 0.7731, 0.9711, 0.5346], ["Mg", 0.4384, 0.8769, 0.7003], ["Mg", 0.2427, 0.7324, 0.7447], ["O", 0.4716, 0.663, 0.9555], ["O", 0.0935, 0.3217, 0.7614], ["Mg", 0.758, 0.2215, 0.7629], ["O", 0.2066, 0.5198, 0.8404], ["O", 0.6124, 0.6495, 0.4561], ["O", 0.28, 0.1155, 0.9611], ["O", 0.0079, 0.5722, 0.4775], ["O", 0.5265, 0.501, 0.8905], ["Mg", 0.7068, 0.7382, 0.8183], ["Mg", 0.2031, 0.8985, 0.8793], ["O", 0.7247, 0.5408, 0.9421], ["Mg", 0.5676, 0.2612, 0.4753], ["O", 0.4051, 0.3562, 0.975], ["O", 0.1098, 0.6557, 0.9773], ["Mg", 0.9306, 0.3241, 0.9063], ["Mg", 0.8647, 0.6253, 0.5078], ["Mg", 0.9879, 0.4615, 0.7609], ["Mg", 0.4231, 0.4975, 0.9409], ["O", 0.6284, 0.378, 0.6011], ["Mg", 0.063, 0.5299, 0.607], ["O", 0.5093, 0.8518, 0.5353], ["Mg", 0.344, 0.1718, 0.4932], ["O", 0.359, 0.9818, 0.8828], ["O", 0.2973, 0.2326, 0.8884], ["Mg", 0.4642, 0.3926, 0.7292], ["Mg", 0.3347, 0.4151, 0.6324], ["Mg", 0.6787, 0.8358, 0.5195], ["O", 0.6452, 0.9009, 0.829], ["O", 0.3039, 0.0582, 0.6323], ["O", 0.5486, 0.1586, 0.9648], ["Mg", 0.8367, 0.0162, 0.5864], ["O", 0.7712, 0.2528, 0.9056], ["O", 0.5024, 0.0854, 0.475], ["Mg", 0.1264, 0.0914, 0.6334], ["Mg", 0.2557, 0.6909, 0.8384], ["Mg", 0.8645, 0.0005, 0.7464], ["O", 0.2488, 0.3267, 0.4899], ["O", 0.5571, 0.824, 0.7412], ["O", 0.2315, 0.5483, 0.7282], ["Mg", 0.4999, 0.0389, 0.6322], ["Mg", 0.7253, 0.8535, 0.8956], ["O", 0.9587, 0.594, 0.7996], ["O", 0.7715, 0.9838, 0.9379], ["O", 0.1757, 0.5222, 0.5582], ["Mg", 0.1739, 0.389, 0.6998], ["O", 0.2381, 0.7805, 0.5827], ["Mg", 0.5262, 0.4847, 0.8308], ["Mg", 0.8399, 0.3452, 0.5021], ["Mg", 0.5218, 0.2629, 0.7978], ["O", 0.8044, 0.7748, 0.4812], ["O", 0.9149, 0.2095, 0.5304], ["Mg", 0.2807, 0.5038, 0.7852], ["O", 0.3531, 0.668, 0.7888], ["Mg", 0.6872, 0.4091, 0.8974], ["O", 0.1207, 0.1962, 0.5779], ["O", 0.8924, 0.3841, 0.9693], ["O", 0.3563, 0.3382, 0.6862], ["O", 0.6387, 0.5873, 0.7937], ["O", 0.1291, 0.1383, 0.4602], ["Mg", 0.5732, 0.1387, 0.7135], ["Mg", 0.5996, 0.5144, 0.6451], ["Mg", 0.1009, 0.6125, 0.6862], ["O", 0.6418, 0.3475, 0.8326], ["Mg", 0.1291, 0.9126, 0.7099], ["O", 0.301, 0.0467, 0.5303], ["Mg", 0.941, 0.9415, 0.9206], ["O", 0.337, 0.3177, 0.5857], ["Mg", 0.9269, 0.7099, 0.7548], ["Mg", 0.193, 0.3484, 0.5533], ["O", 0.4196, 0.4027, 0.7894], ["Mg", 0.6798, 0.1288, 0.9315], ["O", 0.1937, 0.5038, 0.6484], ["Mg", 0.0642, 0.1066, 0.5238], ["O", 0.3969, 0.8666, 0.4521], ["Mg", 0.2876, 0.8657, 0.6339], ["O", 0.0879, 0.9975, 0.9024], ["Mg", 0.2223, 0.3901, 0.8826], ["Mg", 0.8084, 0.963, 0.8246], ["O", 0.6807, 0.7006, 0.5547], ["Mg", 0.5834, 0.9679, 0.7788], ["O", 0.9911, 0.6669, 0.6389], ["O", 0.3795, 0.8754, 0.9791], ["Mg", 0.3434, 0.1181, 0.8455], ["O", 0.7366, 0.4181, 0.6771], ["O", 0.4967, 0.1132, 0.5804], ["O", 0.8512, 0.455, 0.8694], ["O", 0.0117, 0.6386, 0.8885], ["Mg", 0.7094, 0.2735, 0.6384], ["Mg", 0.8549, 0.5683, 0.6667], ["O", 0.466, 0.0938, 0.8004], ["Mg", 0.3177, 0.6154, 0.578], ["Mg", 0.949, 0.8285, 0.6631], ["Mg", 0.9257, 0.8742, 0.5149], ["Mg", 0.36, 0.6014, 0.6806], ["O", 0.3081, 0.7655, 0.6867], ["O", 0.0641, 0.3328, 0.8629], ["O", 0.4305, 0.5664, 0.6251]]}, "structure_after_r2scan": {"lattice_angstrom": [[11.347, 0.0, 0.0], [0.0, 11.347, 0.0], [0.0, 0.0, 32.924]], "sites_fractional": [["Al", 0.0284, 0.0327, 0.4348], ["Ga", 0.1938, 0.2651, 0.4375], ["Al", 0.9715, 0.4892, 0.4325], ["Ga", 0.2551, 0.7739, 0.4359], ["Al", 0.4636, 0.9805, 0.4342], ["Ga", 0.7761, 0.2699, 0.4206], ["Al", 0.5361, 0.5217, 0.4305], ["Ga", 0.7261, 0.7325, 0.432], ["As", 0.1139, 0.3908, 0.3872], ["As", 0.361, 0.1367, 0.3932], ["As", 0.1214, 0.88, 0.3915], ["As", 0.3715, 0.6243, 0.3936], ["As", 0.6271, 0.3796, 0.3836], ["As", 0.8864, 0.1214, 0.3859], ["As", 0.6211, 0.8837, 0.3921], ["As", 0.8665, 0.6278, 0.3882], ["Al", 0.0022, 0.2526, 0.3435], ["Ga", 0.2504, 0.0037, 0.3463], ["Al", 0.9985, 0.7511, 0.3463], ["Ga", 0.2557, 0.5043, 0.3456], ["Al", 0.4945, 0.2465, 0.3459], ["Ga", 0.7496, 0.9981, 0.3454], ["Al", 0.4986, 0.751, 0.3476], ["Ga", 0.7534, 0.5033, 0.3422], ["As", 0.1246, 0.125, 0.3016], ["As", 0.3754, 0.375, 0.3016], ["As", 0.1246, 0.625, 0.3016], ["As", 0.3754, 0.875, 0.3016], ["As", 0.6246, 0.125, 0.3016], ["As", 0.8754, 0.375, 0.3016], ["As", 0.6246, 0.625, 0.3016], ["As", 0.8754, 0.875, 0.3016], ["Al", 0.0, 0.0, 0.2585], ["Ga", 0.25, 0.25, 0.2585], ["Al", 0.0, 0.5, 0.2585], ["Ga", 0.25, 0.75, 0.2585], ["Al", 0.5, 0.0, 0.2585], ["Ga", 0.75, 0.25, 0.2585], ["Al", 0.5, 0.5, 0.2585], ["Ga", 0.75, 0.75, 0.2585], ["As", 0.1246, 0.375, 0.2154], ["As", 0.3754, 0.125, 0.2154], ["As", 0.1246, 0.875, 0.2154], ["As", 0.3754, 0.625, 0.2154], ["As", 0.6246, 0.375, 0.2154], ["As", 0.8754, 0.125, 0.2154], ["As", 0.6246, 0.875, 0.2154], ["As", 0.8754, 0.625, 0.2154], ["Al", 0.0, 0.25, 0.1723], ["Ga", 0.25, 0.0, 0.1723], ["Al", 0.0, 0.75, 0.1723], ["Ga", 0.25, 0.5, 0.1723], ["Al", 0.5, 0.25, 0.1723], ["Ga", 0.75, 0.0, 0.1723], ["Al", 0.5, 0.75, 0.1723], ["Ga", 0.75, 0.5, 0.1723], ["As", 0.1246, 0.125, 0.1292], ["As", 0.3754, 0.375, 0.1292], ["As", 0.1246, 0.625, 0.1292], ["As", 0.3754, 0.875, 0.1292], ["As", 0.6246, 0.125, 0.1292], ["As", 0.8754, 0.375, 0.1292], ["As", 0.6246, 0.625, 0.1292], ["As", 0.8754, 0.875, 0.1292], ["Al", 0.0008, 0.0036, 0.0837], ["Ga", 0.252, 0.2477, 0.0872], ["Al", 0.9983, 0.5001, 0.0855], ["Ga", 0.2462, 0.754, 0.0867], ["Al", 0.5118, 0.9918, 0.0857], ["Ga", 0.7524, 0.2448, 0.0829], ["Al", 0.5021, 0.4969, 0.084], ["Ga", 0.7508, 0.7438, 0.0847], ["As", 0.1204, 0.3697, 0.041], ["As", 0.3898, 0.1289, 0.0497], ["As", 0.1345, 0.8857, 0.0423], ["As", 0.3599, 0.6184, 0.0445], ["As", 0.6325, 0.3758, 0.0396], ["As", 0.8771, 0.1187, 0.0348], ["As", 0.6247, 0.8565, 0.0374], ["As", 0.8762, 0.6208, 0.041], ["Al", 0.9807, 0.2769, 0.9927], ["Ga", 0.2907, 0.9968, 0.0032], ["Al", 0.0103, 0.7513, 0.003], ["Ga", 0.2051, 0.5314, 0.9992], ["Al", 0.4916, 0.2558, 0.0005], ["Ga", 0.7882, 0.941, 0.9959], ["Al", 0.4585, 0.7511, 0.9985], ["Ga", 0.7719, 0.4799, 0.9935], ["Mg", 0.8132, 0.0833, 0.4972], ["O", 0.8641, 0.8869, 0.8699], ["O", 0.2325, 0.8833, 0.7536], ["O", 0.4208, 0.5794, 0.5302], ["Mg", 0.2417, 0.2928, 0.9656], ["O", 0.731, 0.686, 0.8769], ["O", 0.7242, 0.2145, 0.4722], ["O", 0.0394, 0.9321, 0.5527], ["Mg", 0.386, 0.8082, 0.9234], ["O", 0.1122, 0.8048, 0.8317], ["Mg", 0.0224, 0.147, 0.7282], ["O", 0.6188, 0.1001, 0.6595], ["Mg", 0.3825, 0.4179, 0.5051], ["O", 0.9726, 0.4428, 0.7], ["O", 0.8436, 0.1265, 0.619], ["O", 0.8513, 0.1518, 0.7131], ["Mg", 0.4904, 0.6394, 0.7629], ["Mg", 0.6027, 0.5567, 0.5156], ["Mg", 0.297, 0.1207, 0.5825], ["O", 0.8813, 0.3719, 0.4456], ["O", 0.951, 0.9906, 0.4771], ["Mg", 0.7836, 0.0401, 0.6683], ["Mg", 0.7073, 0.7801, 0.724], ["Mg", 0.4922, 0.2617, 0.5734], ["O", 0.797, 0.3703, 0.7603], ["O", 0.9157, 0.8443, 0.9756], ["O", 0.8676, 0.8424, 0.6114], ["Mg", 0.11, 0.9324, 0.793], ["Mg", 0.5065, 0.9503, 0.8649], ["O", 0.2548, 0.7303, 0.8958], ["Mg", 0.2045, 0.874, 0.5374], ["Mg", 0.5893, 0.6453, 0.9135], ["Mg", 0.3147, 0.0273, 0.7658], ["Mg", 0.9581, 0.7538, 0.8519], ["Mg", 0.5341, 0.7584, 0.5879], ["O", 0.8107, 0.1211, 0.8141], ["Mg", 0.0038, 0.4904, 0.8489], ["O", 0.2211, 0.7427, 0.4929], ["Mg", 0.9451, 0.2339, 0.5863], ["Mg", 0.0646, 0.2122, 0.8156], ["Mg", 0.1528, 0.121, 0.9213], ["O", 0.5711, 0.2531, 0.7467], ["Mg", 0.8489, 0.3201, 0.703], ["O", 0.4678, 0.8441, 0.6362], ["Mg", 0.7612, 0.4459, 0.5829], ["Mg", 0.8089, 0.6947, 0.5909], ["Mg", 0.7057, 0.1855, 0.8565], ["Mg", 0.6766, 0.4811, 0.7307], ["O", 0.0449, 0.7244, 0.7219], ["O", 0.7276, 0.5739, 0.6226], ["Mg", 0.837, 0.5838, 0.9056], ["O", 0.8115, 0.887, 0.6942], ["O", 0.9198, 0.3967, 0.5983], ["Mg", 0.2998, 0.1393, 0.6814], ["O", 0.521, 0.4254, 0.4706], ["O", 0.7602, 0.4737, 0.5237], ["O", 0.065, 0.2461, 0.9492], ["Mg", 0.0374, 0.7937, 0.5942], ["Mg", 0.4153, 0.1184, 0.9236], ["O", 0.8137, 0.8109, 0.7812], ["Mg", 0.4048, 0.7348, 0.5002], ["O", 0.1844, 0.0842, 0.8088], ["Mg", 0.4634, 0.004, 0.5313], ["O", 0.6749, 0.0276, 0.7504], ["Mg", 0.1067, 0.6198, 0.5193], ["Mg", 0.1428, 0.6235, 0.9216], ["Mg", 0.7629, 0.4487, 0.8147], ["O", 0.5439, 0.8199, 0.9037], ["O", 0.4064, 0.0308, 0.7131], ["O", 0.5684, 0.1, 0.8836], ["O", 0.0873, 0.8932, 0.6511], ["O", 0.0116, 0.9872, 0.7486], ["O", 0.501, 0.5225, 0.7162], ["O", 0.1285, 0.1696, 0.683], ["O", 0.2283, 0.4731, 0.9401], ["O", 0.9576, 0.6957, 0.5469], ["O", 0.4472, 0.2619, 0.5182], ["O", 0.7798, 0.6235, 0.717], ["O", 0.7714, 0.9543, 0.5331], ["Mg", 0.4295, 0.8495, 0.6991], ["Mg", 0.2273, 0.7076, 0.745], ["O", 0.462, 0.6568, 0.9562], ["O", 0.0642, 0.287, 0.7618], ["Mg", 0.7414, 0.1967, 0.7645], ["O", 0.1861, 0.5055, 0.8415], ["O", 0.6057, 0.6389, 0.4569], ["O", 0.2734, 0.1115, 0.9633], ["O", 0.0048, 0.5563, 0.4777], ["O", 0.5185, 0.4908, 0.8918], ["Mg", 0.6913, 0.7213, 0.8203], ["Mg", 0.187, 0.8843, 0.8807], ["O", 0.7128, 0.5325, 0.9441], ["Mg", 0.5579, 0.2465, 0.4756], ["O", 0.3984, 0.3554, 0.977], ["O", 0.1065, 0.651, 0.979], ["Mg", 0.9184, 0.3138, 0.9083], ["Mg", 0.8607, 0.6084, 0.5065], ["Mg", 0.9651, 0.428, 0.7601], ["Mg", 0.413, 0.4926, 0.9412], ["O", 0.6206, 0.3482, 0.5984], ["Mg", 0.0522, 0.5035, 0.6084], ["O", 0.4987, 0.8397, 0.5347], ["Mg", 0.3279, 0.1566, 0.4926], ["O", 0.3417, 0.9715, 0.8856], ["O", 0.2831, 0.2213, 0.8911], ["Mg", 0.4435, 0.3636, 0.7327], ["Mg", 0.3178, 0.3854, 0.6354], ["Mg", 0.6705, 0.8232, 0.5189], ["O", 0.6292, 0.8849, 0.8294], ["O", 0.29, 0.0314, 0.6336], ["O", 0.5362, 0.1546, 0.9654], ["Mg", 0.857, 0.9869, 0.5825], ["O", 0.761, 0.2419, 0.909], ["O", 0.4903, 0.0723, 0.4758], ["Mg", 0.1118, 0.0641, 0.6343], ["Mg", 0.2349, 0.6748, 0.8394], ["Mg", 0.8422, 0.9742, 0.7436], ["O", 0.2375, 0.3171, 0.4903], ["O", 0.541, 0.7974, 0.7422], ["O", 0.2126, 0.5212, 0.7307], ["Mg", 0.4883, 0.0147, 0.631], ["Mg", 0.7083, 0.8533, 0.8955], ["O", 0.9303, 0.5555, 0.7986], ["O", 0.758, 0.9742, 0.9411], ["O", 0.1663, 0.5024, 0.5599], ["Mg", 0.1549, 0.3581, 0.7012], ["O", 0.2237, 0.7584, 0.5839], ["Mg", 0.5146, 0.4624, 0.8326], ["Mg", 0.8352, 0.3315, 0.5014], ["Mg", 0.5063, 0.2359, 0.8015], ["O", 0.7987, 0.7587, 0.4815], ["O", 0.9127, 0.1956, 0.5287], ["Mg", 0.2657, 0.4838, 0.7876], ["O", 0.335, 0.6485, 0.7904], ["Mg", 0.6761, 0.3973, 0.8995], ["O", 0.1122, 0.1743, 0.5789], ["O", 0.8874, 0.3815, 0.9712], ["O", 0.3372, 0.3074, 0.6895], ["O", 0.6225, 0.5699, 0.7977], ["O", 0.1314, 0.1267, 0.4594], ["Mg", 0.5624, 0.1103, 0.715], ["Mg", 0.5881, 0.4824, 0.6404], ["Mg", 0.0842, 0.5821, 0.6878], ["O", 0.6295, 0.3279, 0.834], ["Mg", 0.1082, 0.8856, 0.7114], ["O", 0.2805, 0.0304, 0.5302], ["Mg", 0.9252, 0.938, 0.9228], ["O", 0.3241, 0.2942, 0.5876], ["Mg", 0.9078, 0.6793, 0.7562], ["Mg", 0.185, 0.3295, 0.5535], ["O", 0.4014, 0.3775, 0.7938], ["Mg", 0.6682, 0.1184, 0.9336], ["O", 0.1776, 0.474, 0.6506], ["Mg", 0.0605, 0.0891, 0.5235], ["O", 0.3898, 0.8558, 0.4525], ["Mg", 0.2719, 0.8411, 0.6355], ["O", 0.0779, 0.9816, 0.9075], ["Mg", 0.2026, 0.3725, 0.8806], ["Mg", 0.7895, 0.9522, 0.8223], ["O", 0.667, 0.689, 0.5548], ["Mg", 0.5585, 0.9405, 0.7794], ["O", 0.9785, 0.6392, 0.6398], ["O", 0.3749, 0.8712, 0.9801], ["Mg", 0.3126, 0.1032, 0.8474], ["O", 0.7152, 0.3875, 0.6757], ["O", 0.4789, 0.0926, 0.5804], ["O", 0.8342, 0.443, 0.8712], ["O", 0.9973, 0.6256, 0.8898], ["Mg", 0.6957, 0.2412, 0.6363], ["Mg", 0.8407, 0.5381, 0.6661], ["O", 0.4405, 0.0657, 0.8051], ["Mg", 0.3088, 0.5916, 0.5803], ["Mg", 0.9306, 0.7965, 0.6651], ["Mg", 0.9194, 0.8554, 0.5131], ["Mg", 0.3483, 0.5726, 0.6834], ["O", 0.2975, 0.7388, 0.6882], ["O", 0.0439, 0.3155, 0.8629], ["O", 0.4169, 0.5321, 0.628]]}, "definitions": "The barrier for holes is the channel's valence edge less the insulator's, and that for electrons is the insulator's conduction edge less the channel's. By our own rule, the glass's valence edge passes over one filled level for every 20 anions, which in oxides usually puts it 0.2 to 0.7 eV under the highest, and with nitrogen can put it further. Its conduction edge passes over up to as many empty levels that are spread over fewer than ten atoms.", "run_times": ["r²SCAN and HSE06 on the channel's crystal in our DFT code (8 atoms): 41 s on 16 vCPUs (AMD EPYC).", "melt, quench and vibrations of the glass with PET-MAD, 6 runs (132 atoms): 2,167 to 2,276 s each on 4 vCPUs (AMD EPYC).", "r²SCAN relaxation of the glass in our DFT code, 6 runs (132 atoms): 111 to 925 s each on 16 vCPUs (AMD EPYC, Intel Xeon).", "levels of the glass in our DFT code, once with HSE06 and twice with dielectric-dependent PBE0, 6 runs (132 atoms): 323 to 548 s each on 16 vCPUs (AMD EPYC).", "melt and quench of the insulator on the channel with PET-MAD, 10 runs (266 atoms): 549 to 1,612 s each on 16 vCPUs (AMD EPYC, Intel Xeon).", "r²SCAN relaxation of the stack in our DFT code, 10 runs (266 atoms): 168 to 747 s each on 16 vCPUs (AMD EPYC, Intel Xeon)."]}